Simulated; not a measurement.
{"formula": "Y4Ni3Zn", "space_group": "Pmm2", "property": "Bader charges", "method": {"name": "r²SCAN, with Bader's analysis of the density", "program": "our DFT code", "known_error": "In our tests on over 100 crystals, our DFT code's and VASP's mean charges of an element differed by 0.01 e in the median, and by about 0.3 e at most, in perchlorates, where our DFT code's match a calculation with all the electrons."}, "notes": ["Sites are numbered by element in the order of the structure's list, and are given only where an element's atoms differ by 0.05 e or more.", "A Bader charge is not an oxidation state: in a salt it's usually smaller, and in an alloy it also counts how the atoms share the space.", "Our own script averages the atoms' charges, and gives any maximum of the density on a bond between two like atoms of a non-metal or metalloid to those atoms.", "Electrons between the atoms, as in an electride, count as an atom's unless the density has a maximum there."], "values": {"mean_charges_e": {"Y": 1.48, "Ni": -1.54, "Zn": -1.28}, "charges_of_unlike_sites_e": {"Ni1": -1.52, "Ni2": -1.52, "Ni3": -1.59}, "mean_basin_volumes_Å3": {"Y": 17.3, "Ni": 24.1, "Zn": 24.7}}, "structure": {"cell": {"a": 3.762, "b": 4.32, "c": 10.242}, "sites": [["Y", "1a", 0, 0, 0], ["Y", "1b", 0, 0.5, 0.2935], ["Y", "1c", 0.5, 0, 0.5059], ["Y", "1d", 0.5, 0.5, 0.7726], ["Ni", "1a", 0, 0, 0.7091], ["Ni", "1b", 0, 0.5, 0.5716], ["Ni", "1c", 0.5, 0, 0.2108], ["Zn", "1d", 0.5, 0.5, 0.0751]], "relaxed_in": "r²SCAN", "starting_structure": "a calculated one from the Alexandria database"}, "ground_state": {"method": "r²SCAN", "program": "our DFT code", "energy_above_hull_meV_per_atom": 16, "magnetic_order": "none"}, "run_times": {"this_property": ["Our DFT code, r²SCAN single point with Bader charges (8 atoms, 528 k-points): 64 s on 4 vCPUs (AMD EPYC)."]}}